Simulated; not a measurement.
{"formula": "NaI", "space_group": "Fm-3m", "property": "the optical frequencies, with the atoms that move in each", "method": {"name": "lattice dynamics at Γ, starting from the crystal as relaxed in OFR2", "program": "VASP 6.6.1", "run_in": "OFR2", "as_run": ["VASP calculated the vibrations at Γ from displacements in OFR2, for the relaxed crystal."], "in_general": "The harmonic frequencies at the zone centre of the primitive cell are calculated in the ground state's own method and magnetic order, for a metal or an insulator. They leave out the longitudinal shift, anharmonicity and the rest of the zone, so they can't show that a crystal is stable. Against 15 or more crystals' measurements, r²SCAN's and HSE06's highest frequency was typically 2 or 3% off, more if soft. Our DFT code gives the force constants, or VASP the forces on displaced atoms, from which our own scripts take them. The scripts impose the crystal's symmetry and the acoustic sum rule, and find the modes."}, "notes": ["VASP calculated the vibrations at Γ from displacements in OFR2, for the relaxed crystal."], "values": {"lowest_optical_vibration_at_Γ_in_cm⁻¹": 120, "highest_vibration_at_Γ_without_the_longitudinal_shift_in_cm⁻¹": 120}, "structure": {"cell": {"a": 6.379}, "sites": [["Na", "4a", 0, 0, 0], ["I", "4b", 0.5, 0.5, 0.5]], "relaxed_in": "OFR2", "starting_structure": "a measured one from the Crystallography Open Database"}, "notes_on_the_results": {"notes": ["Optical vibrations at Γ in cm⁻¹: 120 (×3). Its kinetic energy is 85% Na and 15% I. In a polar crystal these are the transverse frequencies.", "Each element's frequency in cm⁻¹, if one of its atoms moved in every primitive cell, all in step, with the other atoms held, as a root mean square over sites and directions: Na 111 and I 47. The root mean square of all the frequencies at Γ, with the three acoustic ones as zero, is 85 cm⁻¹."]}, "run_times": {"this_calculation": ["VASP, OFR2 forces in one displaced cell for Γ phonons, 4 runs (2 atoms, 5×5×5 k-mesh): 57 to 86 s each on 16 vCPUs (AMD EPYC), summing to 4.6 min."]}}